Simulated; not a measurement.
{"formula": "Mg2SnO4", "space_group": "Imma", "property": "refractive index and optical absorption", "method": {"name": "r²SCAN by independent particles, moved to HSE06's gap, without excitons, local fields, phonons or spin–orbit coupling", "program": "dft", "known_error": "In our tests on 54 crystals with direct gaps over 1.2 eV, it missed the refractive index measured below the gap by 3% on average, while Abbe numbers were about a quarter too high, and absorption near the edge was often only half the measured."}, "notes": ["The remaining notes are on the crystal's structure and ground state.", "The gap in r²SCAN is typically 20 to 30% too narrow, by our tests."], "caution": "The crystal's structure or ground state is in some doubt; see the notes after the results.", "structure": {"cell": {"a": 6.046, "b": 6.216, "c": 8.596}, "sites": [["Mg", "4c", 0.25, 0.25, 0.25], ["Mg", "4e", 0, 0.25, 0.6371], ["Sn", "4a", 0, 0, 0], ["O", "8h", 0, 0.0181, 0.2357], ["O", "8i", 0.2334, 0.25, 0.0037]], "relaxed_in": "r²SCAN", "starting_structure": "a calculated one from the Materials Project"}, "values": {"refractive_index_at_long_wavelengths": 1.77, "electronic_permittivity": 3.12, "refractive_index_at_589_nm": 1.79, "refractive_index_at_589_nm_by_polarisation": {"along a": 1.76, "along b": 1.8, "along c": 1.81}, "birefringence_at_long_wavelengths": 0.039, "birefringence_at_589_nm": 0.041, "abbe_number": 44, "onset_of_direct_absorption_at_1_per_μm_eV": 4.61, "onset_above_band_gap_eV": 0.14, "onset_of_direct_absorption_at_10_per_μm_eV": 5.61, "direct_absorption_at_589_nm_per_μm": 0, "efficiency_of_an_ideal_solar_cell_0.5_μm_thick_by_direct_absorption_percent": 0.0}, "ground_state": {"method": "r²SCAN", "program": "dft", "energy_above_hull_meV_per_atom": 10, "magnetic_order": "none"}, "notes_on_the_results": {"notes": ["Every transition is moved up by 1.01 eV, which makes the least direct gap 4.48 eV, as in HSE06. That is also its band gap.", "The transition across r²SCAN's least direct gap, at Γ, is forbidden or nearly so: its Kane energy 2|p|²/m is under 0.01 eV. The first transition at that point whose mean Kane energy is 1 eV or more lies 0.05 eV higher.", "Some polarisation reaches 1 per μm at 4.54 eV, and at 5.01 eV all of them do, a spread of 0.47 eV. By axis, it is first reached at 4.54 eV along a, 4.85 eV along b and 5.01 eV along c.", "Up to 11 eV, the mean ε₂, smoothed, has a peak of 3.5 at 9.3 eV.", "The onsets share the error of HSE06's gap. In our tests on crystals other than halides to which it gave 4 to 6 eV, HSE06 missed 14 measured band gaps by 0.4 eV on average, nearly always too narrow, and 28 edges of absorption by as much, either way.", "The remaining notes are on the crystal's structure and ground state.", "The crystal lies 10 meV per atom above another structure of this formula, one from Alexandria in space group P4_122."]}, "run_times": {"this_property": ["HSE06 single point with band energies (14 atoms, 3×3×3 k-mesh, bands at 1 k-point): 12 s on 16 vCPUs (Intel Xeon).", "r²SCAN single point with independent-particle optics, 2 runs (14 atoms, 5×5×5 k-mesh): 13 s (1 k-point for the optics, 22 empty bands) and 2.2 min (38 empty bands) on 4 vCPUs (Intel Xeon).", "Together these used 13 vCPU-minutes."]}}